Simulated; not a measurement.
{"formula": "Tl2BaSnTe4", "space_group": "I-42m", "property": "spin–orbit splittings at the band edges", "method": {"name": "r²SCAN with spin–orbit coupling", "program": "dft", "known_error": "In our tests on 11 semiconductors with no atom heavier than tellurium, r²SCAN's split-off energies were typically 5% under the measured ones (in Carrier and Wei, arXiv:cond-mat/0403409), while its gaps are usually too narrow, and its spin splittings have had only one test against measurement (Sakano et al., arXiv:1205.3005)."}, "notes": ["The bands, and so the gap, were made self-consistent with spin–orbit coupling, with no atom moved.", "Coordinates of k are in the reciprocal axes of the conventional cell.", "The remaining notes are on the crystal's structure and ground state.", "Without spin–orbit coupling, a narrow gap in r²SCAN+rVV10 of a compound of Sb, Te, Hg or Tl can be too wide as well as too narrow.", "With spin–orbit coupling a gap in r²SCAN+rVV10 is usually too narrow, so it needn't be nearer the real one than the gap without."], "structure": {"cell": {"a": 8.186, "c": 8.383}, "sites": [["Tl", "4c", 0, 0.5, 0], ["Ba", "2a", 0, 0, 0], ["Sn", "2b", 0, 0, 0.5], ["Te", "8i", 0.1977, 0.1977, 0.308]], "relaxed_in": "r²SCAN+rVV10", "starting_structure": "a calculated one, made by putting other elements into a structure from the Materials Project or the Crystallography Open Database and relaxing it with the learned potential PET-OMat"}, "values": {"r²SCAN_gap_without_the_coupling_eV": 0.64, "r²SCAN_gap_with_the_coupling_eV": 0.51, "valence_top_at": "near k = (0.01, 0, 1)", "conduction_bottom_at": "near k = (0.71, 0, 0)", "valence_spin_splitting_meV": 2, "valence_spin_splitting_coefficient_α_eV_Å": 0.12, "conduction_spin_splitting_meV": 78}, "ground_state": {"method": "r²SCAN+rVV10", "program": "dft", "energy_above_hull_meV_per_atom": 0, "magnetic_order": "none"}, "notes_on_the_results": {"notes": ["Without the coupling, neither edge is a threefold level that lies clear of the other bands, so no split-off energy is given.", "Spins at the valence edge: the band's two branches lie 2.0 meV apart. The edge lies 0.008 Å⁻¹ from the zone-boundary point k = (0, 0, 1), where time reversal makes them meet, and under 1 meV higher than the band there. Near that point they part by 2αk, with a linear coefficient α of 0.12 eV Å across [0 0 1] and next to nothing along it. The spins turn the opposite way to k as k goes round the point, in Dresselhaus's pattern. Their component along any one axis makes up at most 50% of their squared length, with each direction of k weighted by its splitting squared. Rashba's pattern makes up 0% of the spins' squared length, with the same weights.", "Spins at the conduction edge: the band's two branches lie 78 meV apart. The edge is a valley away from the k-points at which time reversal makes them meet, so it has no linear coefficient. Of such points the band comes nearest to the edge at the zone-boundary point k = (0.5, 0.5, 0), 251 meV higher, near which its branches part by 2αk, with α of 0.07 eV Å along [1 1 0] and next to nothing across it."]}, "run_times": {"this_property": ["r²SCAN single point, 2 runs (8 atoms): 15 s (32 k-points) and 28 s (192 k-points) on 4 vCPUs (Intel Xeon).", "r²SCAN single point with band energies, 2 runs (8 atoms, 5×5×5 k-mesh): 25 s (bands at 23 k-points) and 39 s (bands at 59 k-points) on 4 vCPUs (Intel Xeon).", "r²SCAN+SOC single point with band energies (8 atoms, 4×4×4 k-mesh, with a search for the band edges over many further k-points): 48 s on 16 vCPUs (Intel Xeon).", "Together these used 20 vCPU-minutes."]}}